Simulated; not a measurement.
{"formula": "C16H19NO4", "space_group": "P2_1", "property": "orbital make-up of the electronic states", "method": {"name": "r²SCAN+rVV10, with Löwdin's projections of the states", "program": "our DFT code", "known_error": "In our tests on 61 crystals, our DFT code and VASP agreed within 0.05 eV on a centre and 1 point on a share nine times in ten, but another choice of orbitals often changes a share by 10 to 60% of itself, and typically moves a centre by 0.1 eV, or by 0.3 for an early metal's d and 0.7 for a metal's p."}, "notes": ["Our DFT code projects the states on free atoms' orbitals, made orthogonal by Löwdin's method, and our own script averages over energy, so counts and shares are approximate.", "A shell's centre is the mean energy of the middle 80% of its filled states, over all its element's atoms, and its marks are the means around their 10% and 90% points. Its count includes its share of the bonds, so a formally empty shell has one too.", "What a shell has below the lowest energy that is counted, as in the 2s bands of N, O and F, is left out, so its count can be short.", "Energies are from the valence-band top, and states are counted down to −12 eV. A shell may have gaps between its marks, so its centre is a mean and needn't be a level. Weight in a distant band can pull a mark far out, and the centre too.", "The shares of the highest filled and the lowest empty state are means over any states that are degenerate with them. Those within 0.3 eV can differ, since a flatter band nearby can outweigh that state.", "The rest of the states lies in shells that aren't named, such as most elements' outer s, or in no orbital, as between the atoms.", "The remaining notes are on the crystal's structure and ground state.", "In a crystal of molecules, the gap in r²SCAN+rVV10 was typically 35 to 45% narrower than by G₀W₀ in our tests."], "values": {"filled_shells": {"C 2p": {"electrons_per_atom": 2.8, "centre_eV": -5.21, "lower_mark_eV": -9.4, "upper_mark_eV": -1.9}, "H 1s": {"electrons_per_atom": 0.6, "centre_eV": -5.4, "lower_mark_eV": -9.4, "upper_mark_eV": -2.9}, "O 2p": {"electrons_per_atom": 4.3, "centre_eV": -4.94, "lower_mark_eV": -8.9, "upper_mark_eV": -1.6}, "N 2p": {"electrons_per_atom": 3.2, "centre_eV": -4.01, "lower_mark_eV": -7.9, "upper_mark_eV": -0.6}}, "shares_within_0.3_eV_of_the_valence_band_top_percent": {"C 2p": 60, "O 2p": 20, "N 2p": 17, "H 1s": 2, "the rest": 1}, "shares_within_0.3_eV_of_the_conduction_band_bottom_percent": {"C 2p": 64, "O 2p": 18, "H 1s": 8, "N 2p": 5, "the rest": 5}, "shares_of_the_highest_filled_state_percent": {"C 2p": 60, "O 2p": 20, "N 2p": 17, "H 1s": 2, "the rest": 1}, "shares_of_the_lowest_empty_state_percent": {"C 2p": 66, "O 2p": 17, "H 1s": 11, "N 2p": 1, "the rest": 5}}, "structure": {"cell": {"a": 9.292, "b": 8.905, "c": 8.837, "beta": 103.11}, "sites": [["C", "2a", 0.0353, 0, 0.3871], ["C", "2a", 0.0022, 0.7742, 0.7092], ["C", "2a", 0.0503, 0.7541, 0.2335], ["C", "2a", 0.053, 0.6241, 0.7003], ["C", "2a", 0.1273, 0.8985, 0.3017], ["C", "2a", 0.1165, 0.8525, 0.797], ["C", "2a", 0.1655, 0.6429, 0.201], ["C", "2a", 0.1825, 0.9898, 0.1791], ["C", "2a", 0.1963, 0.6211, 0.7861], ["C", "2a", 0.2561, 0.8629, 0.4354], ["C", "2a", 0.2699, 0.9859, 0.5456], ["C", "2a", 0.2835, 0.605, 0.3465], ["C", "2a", 0.3099, 0.5076, 0.826], ["C", "2a", 0.333, 0.7335, 0.4551], ["C", "2a", 0.4432, 0.5354, 0.9533], ["C", "2a", 0.465, 0.7055, 0.584], ["H", "2a", 0.0083, 0.2058, 0.6836], ["H", "2a", 0.0325, 0.2784, 0.8732], ["H", "2a", 0.0333, 0.4289, 0.5571], ["H", "2a", 0.1057, 0.3166, 0.3455], ["H", "2a", 0.0896, 0.025, 0.0865], ["H", "2a", 0.112, 0.5394, 0.1504], ["H", "2a", 0.1327, 0.9685, 0.831], ["H", "2a", 0.219, 0.69, 0.1137], ["H", "2a", 0.2415, 0.0907, 0.2296], ["H", "2a", 0.243, 0.5204, 0.4181], ["H", "2a", 0.2584, 0.9227, 0.1295], ["H", "2a", 0.3801, 0.5531, 0.3167], ["H", "2a", 0.3739, 0.1931, 0.7359], ["H", "2a", 0.4551, 0.4456, 0.0396], ["H", "2a", 0.4631, 0.7707, 0.6878], ["H", "2a", 0.4756, 0.5859, 0.6116], ["H", "2a", 0.4362, 0.2387, 0.456], ["H", "2a", 0.4385, 0.6432, 1.0093], ["H", "2a", 0.4571, 1.0318, 0.0924], ["O", "2a", 0.1466, 0.0709, 0.511], ["O", "2a", 0.2346, 0.7615, 0.8453], ["O", "2a", 0.3697, 0.0193, 0.6563], ["O", "2a", 0.4045, 0.2864, 0.7946], ["N", "2a", 0.2879, 0.3847, 0.7465]], "relaxed_in": "r²SCAN+rVV10", "starting_structure": "a measured one from the Crystallography Open Database"}, "ground_state": {"method": "r²SCAN+rVV10", "program": "our DFT code", "energy_above_hull_meV_per_atom": 224, "magnetic_order": "none"}, "notes_on_the_results": {"notes": ["The remaining notes are on the crystal's structure and ground state.", "Its volume ends 7% smaller and its cell's c ends 7% shorter than in the measured structure from which it began. The calculation leaves out thermal and zero-point expansion."]}, "run_times": {"this_property": ["Our DFT code, r²SCAN+rVV10 single point with density of states (80 atoms, 3×3×3 k-mesh, 294-point k-mesh for the density of states): 5.1 min on 16 vCPUs (AMD EPYC)."]}}